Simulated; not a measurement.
{"material": "Al₃Sc(111) on Si-ended Ti₃SiC₂(0001) (312 MAX structure)", "family": "metal films on conducting carbides and nitrides", "design": {"metal": "Al3Sc(111)", "substrate": "Ti3SiC2(0001):Si"}, "interface": "Al₃Sc(111) on Si-ended Ti₃SiC₂(0001) (312 MAX structure)", "metal_structure": "L1₂", "model": "A clean film on a clean face, at 0 K. It is strained to a common cell with at least six of its atoms to a layer, and never to a smaller one or a multiple of that, even where the two lattices match, so it usually meets the face at many different sites. The work of adhesion is the work to part them, or twice the metal's surface energy if that is less. The contact angle follows from it by the Young–Dupré equation.", "method": "r²SCAN+rVV10 with PAW at 450 eV, in the DFT code. The learned potential PET-MAD searched for the face's reconstruction and the film's placing, and DFT relaxed the lowest that it found, with the ceramic's lower half held and the film's outer layers rigid. There is no dipole correction. Each material's crystal and surface energy, and an insulator's band edges, were calculated once beforehand, and aren't among this design's timed runs.", "check_against_measurements": {"summary": "The work of adhesion was compared with published wetting, mostly read at second hand (Samsonov 1980, Xiao 1996, Nicholas 1998, Frage 2002, and others). Nearly all is of liquid drops, whose works were divided by 0.78, the median ratio of the liquids' measured tensions to the calculated surface energies. Only six pairs on these crystals were scored, too few for a verdict. Changes between Ag, Cu, Co and Ni on TiN were 0.89 J/m² off, against 1.68 for predicting none. The one change of substrate was 2.7 J/m² off, against a single doubtful angle for Co on ZrN, so the least change is supported only for a change of metal. On TiN and TiC, Ag, Cu, Co and Sn came out 0.5 to 1.2 J/m² too high. Pairs that reacted in the laboratory or were disputed were left out, though some are allowed here, such as Co on TiC. The angle was not scored, and the height is unchecked. Those six are all on the rock salt structure. Two that were found later, Cu on Mo₂C and Ag on Ti₂SnC, were missed by 0.1 and 0.2 J/m². The second was calculated to wet fully, so its value is just twice silver's surface energy. The other structures are unchecked, as are films of Sb, Bi and compounds.", "properties": {"work of adhesion": {"bar": "missed, with an error in a change of 1.30 J/m² where at most 0.45 was allowed, on 4 independent changes where 8 were needed", "least_change_taken_as_resolved": "1.5 J/m²"}}}, "warnings": ["This face's ending names its highest atoms, or an ionic crystal's highest cation, which needn't make up its whole outer plane.", "The film is perfectly ordered, and none of its elements is let gather at a face. Its contact angle is only formal."], "caution": "Some of these results are doubtful; see the notes after them.", "work_of_adhesion_J_per_m2": 2.55, "work_to_part_J_per_m2": 2.55, "work_to_part_before_sides_relax_J_per_m2": 3.06, "work_to_part_by_PET_MAD_J_per_m2": 2.75, "given_back_as_sides_relax_J_per_m2": {"film": 0.11, "ceramic": 0.4}, "contact_angle_degrees": 45, "metal_surface_energy_J_per_m2": 1.5, "ceramic_surface_energy_mean_of_both_faces_J_per_m2": 3.21, "first_layer_above_highest_ceramic_atom_angstrom": 2.19, "first_layer_to_nearest_ceramic_atom": {"Al–Ti": {"least_angstrom": 4.31, "mean_angstrom": 4.49, "film_atoms": 12, "film_atoms_near_the_least": 11, "near_means_within_angstrom": 0.35}, "Al–C": {"least_angstrom": 5.38, "mean_angstrom": 5.55, "film_atoms": 12, "film_atoms_near_the_least": 12, "near_means_within_angstrom": 0.35}, "Al–Si": {"least_angstrom": 2.52, "mean_angstrom": 2.61, "film_atoms": 12, "film_atoms_near_the_least": 12, "near_means_within_angstrom": 0.35}, "Sc–Ti": {"least_angstrom": 4.29, "mean_angstrom": 4.46, "film_atoms": 4, "film_atoms_near_the_least": 4, "near_means_within_angstrom": 0.35}, "Sc–C": {"least_angstrom": 5.43, "mean_angstrom": 5.55, "film_atoms": 4, "film_atoms_near_the_least": 4, "near_means_within_angstrom": 0.35}, "Sc–Si": {"least_angstrom": 2.67, "mean_angstrom": 2.73, "film_atoms": 4, "film_atoms_near_the_least": 4, "near_means_within_angstrom": 0.35}}, "in_the_top_angstrom_of_a_cell_of_the_bare_face": "1 Si", "area_angstrom2": 105.5, "film_principal_strains": [-0.0433, -0.0433], "angle_as_laid_between_film_shortest_in_plane_bond_and_face_shortest_repeat_degrees": 13.9, "k_mesh": [3, 3, 1], "crystals": ["Ti₃SiC₂ is indexed in P63/mmc, with a = 3.062 Å, c = 17.650 Å, as DFT relaxed it. It started from the Crystallography Open Database's entry 9009647, which PET-MAD relaxed first.", "Al₃Sc is indexed in Pm-3m, with a = 4.079 Å, as DFT relaxed it. It started from the Materials Project's entry mp-2121, which PET-MAD relaxed first."], "structure_relaxed_by_PET_MAD": {"cell_angstrom": [[3.062, -10.605, 0.0], [10.715, -2.651, 0.0], [0.0, 0.0, 36.14]], "elements": ["Ti", "Ti", "Ti", "Ti", "Ti", "Ti", "Ti", "Ti", "Ti", "Ti", "Ti", "Ti", "Ti", "C", "C", "C", "C", "C", "C", "C", "C", "C", "C", "C", "C", "C", "Ti", "Ti", "Ti", "Ti", "Ti", "Ti", "Ti", "Ti", "Ti", "Ti", "Ti", "Ti", "Ti", "C", "C", "C", "C", "C", "C", "C", "C", "C", "C", "C", "C", "C", "Ti", "Ti", "Ti", "Ti", "Ti", "Ti", "Ti", "Ti", "Ti", "Ti", "Ti", "Ti", "Ti", "Si", "Si", "Si", "Si", "Si", "Si", "Si", "Si", "Si", "Si", "Si", "Si", "Si", "Ti", "Ti", "Ti", "Ti", "Ti", "Ti", "Ti", "Ti", "Ti", "Ti", "Ti", "Ti", "Ti", "C", "C", "C", "C", "C", "C", "C", "C", "C", "C", "C", "C", "C", "Ti", "Ti", "Ti", "Ti", "Ti", "Ti", "Ti", "Ti", "Ti", "Ti", "Ti", "Ti", "Ti", "C", "C", "C", "C", "C", "C", "C", "C", "C", "C", "C", "C", "C", "Ti", "Ti", "Ti", "Ti", "Ti", "Ti", "Ti", "Ti", "Ti", "Ti", "Ti", "Ti", "Ti", "Si", "Si", "Si", "Si", "Si", "Si", "Si", "Si", "Si", "Si", "Si", "Si", "Si", "Al", "Al", "Al", "Al", "Al", "Al", "Al", "Al", "Al", "Al", "Al", "Al", "Sc", "Sc", "Sc", "Sc", "Al", "Al", "Al", "Al", "Al", "Al", "Al", "Al", "Al", "Al", "Al", "Al", "Sc", "Sc", "Sc", "Sc", "Al", "Al", "Al", "Al", "Al", "Al", "Al", "Al", "Al", "Al", "Al", "Al", "Sc", "Sc", "Sc", "Sc", "Al", "Al", "Al", "Al", "Al", "Al", "Al", "Al", "Al", "Al", "Al", "Al", "Sc", "Sc", "Sc", "Sc"], "positions_angstrom": [[9.186, -8.837, 5.5], [6.124, -8.837, 5.5], [3.063, -8.837, 5.5], [7.655, -6.186, 5.5], [4.593, -6.186, 5.5], [12.247, -8.837, 5.5], [6.124, -3.534, 5.5], [3.063, -3.534, 5.5], [10.716, -6.186, 5.5], [7.655, -11.488, 5.5], [1.532, -0.883, 5.5], [9.186, -3.534, 5.5], [10.716, -11.488, 5.5], [10.716, -9.721, 6.531], [7.655, -9.721, 6.531], [4.593, -9.721, 6.531], [9.186, -7.069, 6.531], [6.124, -7.069, 6.531], [3.062, -7.069, 6.531], [7.655, -4.418, 6.531], [4.593, -4.418, 6.531], [1.532, -4.418, 6.531], [6.124, -1.767, 6.531], [3.062, -1.767, 6.531], [10.716, -4.418, 6.531], [12.247, -12.372, 6.531], [12.247, -10.605, 7.865], [9.185, -10.605, 7.865], [6.124, -10.605, 7.865], [10.716, -7.953, 7.865], [7.655, -7.953, 7.865], [4.593, -7.953, 7.865], [9.185, -5.302, 7.865], [6.124, -5.302, 7.865], [3.062, -5.302, 7.865], [7.655, -2.651, 7.865], [4.593, -2.651, 7.865], [1.532, -2.651, 7.865], [3.062, -10.605, 7.865], [9.185, -8.837, 9.128], [6.124, -8.837, 9.128], [3.062, -8.837, 9.128], [7.654, -6.186, 9.128], [4.593, -6.186, 9.128], [12.246, -8.837, 9.128], [6.124, -3.534, 9.128], [3.062, -3.534, 9.128], [10.716, -6.186, 9.128], [7.654, -11.488, 9.128], [1.531, -0.883, 9.128], [9.185, -3.534, 9.128], [10.716, -11.488, 9.128], [10.716, -9.721, 10.231], [7.654, -9.721, 10.231], [4.592, -9.721, 10.231], [9.185, -7.07, 10.231], [6.123, -7.07, 10.231], [3.062, -7.07, 10.231], [7.654, -4.418, 10.231], [4.592, -4.418, 10.231], [1.531, -4.418, 10.231], [6.123, -1.767, 10.231], [3.062, -1.767, 10.231], [10.716, -4.418, 10.231], [12.246, -12.372, 10.231], [12.246, -10.605, 12.272], [9.185, -10.605, 12.272], [6.123, -10.605, 12.272], [10.715, -7.954, 12.272], [7.654, -7.954, 12.272], [4.592, -7.954, 12.272], [9.185, -5.303, 12.272], [6.123, -5.303, 12.272], [3.062, -5.303, 12.272], [7.654, -2.651, 12.272], [4.592, -2.651, 12.272], [1.531, -2.651, 12.272], [0.0, 0.0, 12.272], [10.712, -9.726, 14.312], [7.656, -9.72, 14.308], [4.597, -9.718, 14.306], [9.183, -7.075, 14.308], [6.122, -7.068, 14.306], [3.06, -7.072, 14.306], [7.656, -4.418, 14.303], [4.593, -4.418, 14.301], [1.528, -4.424, 14.302], [6.126, -1.767, 14.308], [3.065, -1.765, 14.301], [10.718, -4.419, 14.301], [12.247, -12.371, 14.306], [9.182, -8.846, 15.424], [6.127, -8.832, 15.416], [3.064, -8.837, 15.417], [7.652, -6.189, 15.414], [4.588, -6.188, 15.412], [12.24, -8.846, 15.415], [6.126, -3.537, 15.411], [3.063, -3.54, 15.403], [10.713, -6.198, 15.408], [7.66, -11.489, 15.413], [1.536, -0.885, 15.406], [9.188, -3.536, 15.412], [10.714, -11.494, 15.424], [12.239, -10.614, 16.731], [9.184, -10.618, 16.74], [6.141, -10.59, 16.708], [10.705, -7.97, 16.712], [7.656, -7.949, 16.718], [4.594, -7.947, 16.725], [9.187, -5.307, 16.695], [6.115, -5.299, 16.702], [3.043, -5.308, 16.702], [7.654, -2.653, 16.72], [4.595, -2.645, 16.715], [1.528, -2.667, 16.688], [3.067, -10.597, 16.691], [10.704, -9.766, 18.036], [7.647, -9.724, 18.028], [4.631, -9.696, 18.011], [9.185, -7.069, 18.014], [6.113, -7.047, 18.029], [3.046, -7.075, 18.003], [7.66, -4.411, 17.985], [4.56, -4.41, 17.975], [1.5, -4.438, 18.004], [6.121, -1.789, 18.048], [3.084, -1.756, 17.943], [10.729, -4.447, 17.974], [12.26, -12.384, 17.995], [9.179, -8.858, 19.131], [6.16, -8.784, 19.139], [3.081, -8.867, 19.126], [7.64, -6.136, 19.097], [4.544, -6.131, 19.103], [12.214, -8.852, 19.11], [6.101, -3.58, 19.116], [3.018, -3.498, 19.075], [10.682, -6.209, 19.108], [7.652, -11.492, 19.158], [1.553, -0.875, 18.995], [9.238, -3.542, 19.082], [10.727, -11.584, 19.184], [12.408, -11.43, 21.28], [9.453, -10.542, 21.235], [6.97, -10.083, 21.286], [10.457, -8.085, 21.23], [7.907, -7.586, 21.208], [3.784, -7.378, 21.263], [9.456, -4.957, 21.234], [6.112, -5.315, 21.169], [2.621, -5.166, 21.135], [7.668, -3.167, 21.198], [4.394, -3.486, 21.225], [2.651, -1.604, 21.181], [14.078, -13.496, 21.148], [10.063, -9.329, 23.507], [15.421, -10.708, 23.526], [11.544, -14.668, 23.516], [16.934, -15.975, 23.474], [8.158, -11.278, 23.432], [13.511, -12.632, 23.483], [9.725, -16.617, 23.521], [15.076, -17.937, 23.396], [7.388, -8.693, 23.495], [12.771, -10.006, 23.461], [8.933, -13.948, 23.393], [14.264, -15.331, 23.342], [10.823, -11.969, 23.445], [16.158, -13.358, 23.528], [12.388, -17.3, 23.463], [17.779, -18.623, 23.427], [12.358, -11.539, 25.888], [7.003, -10.21, 25.905], [13.901, -16.848, 25.871], [8.541, -15.504, 25.862], [10.439, -13.525, 25.891], [15.794, -14.873, 25.894], [8.922, -8.224, 25.89], [14.28, -9.56, 25.869], [9.68, -10.875, 25.886], [15.032, -12.21, 25.905], [11.218, -16.183, 25.901], [16.581, -17.518, 25.873], [13.121, -14.197, 25.859], [7.759, -12.846, 25.867], [11.604, -8.889, 25.872], [6.236, -7.562, 25.896], [9.298, -12.425, 28.285], [14.656, -13.75, 28.285], [10.829, -17.727, 28.285], [16.186, -19.053, 28.285], [11.211, -10.436, 28.285], [16.569, -11.762, 28.285], [12.742, -15.739, 28.285], [18.1, -17.065, 28.285], [11.977, -13.088, 28.285], [17.334, -14.413, 28.285], [13.507, -18.39, 28.285], [18.865, -19.716, 28.285], [8.532, -9.773, 28.285], [13.89, -11.099, 28.285], [10.063, -15.076, 28.285], [15.421, -16.402, 28.285], [10.063, -9.331, 30.64], [15.421, -10.657, 30.64], [11.594, -14.634, 30.64], [16.952, -15.96, 30.64], [8.15, -11.32, 30.64], [13.507, -12.646, 30.64], [9.68, -16.623, 30.64], [15.038, -17.948, 30.64], [7.384, -8.669, 30.64], [12.742, -9.994, 30.64], [8.915, -13.971, 30.64], [14.273, -15.297, 30.64], [10.829, -11.983, 30.64], [16.186, -13.308, 30.64], [12.359, -17.286, 30.64], [17.717, -18.611, 30.64]]}, "structure_relaxed_by_DFT": {"cell_angstrom": [[3.062, -10.605, 0.0], [10.715, -2.651, 0.0], [0.0, 0.0, 36.14]], "elements": ["Ti", "Ti", "Ti", "Ti", "Ti", "Ti", "Ti", "Ti", "Ti", "Ti", "Ti", "Ti", "Ti", "C", "C", "C", "C", "C", "C", "C", "C", "C", "C", "C", "C", "C", "Ti", "Ti", "Ti", "Ti", "Ti", "Ti", "Ti", "Ti", "Ti", "Ti", "Ti", "Ti", "Ti", "C", "C", "C", "C", "C", "C", "C", "C", "C", "C", "C", "C", "C", "Ti", "Ti", "Ti", "Ti", "Ti", "Ti", "Ti", "Ti", "Ti", "Ti", "Ti", "Ti", "Ti", "Si", "Si", "Si", "Si", "Si", "Si", "Si", "Si", "Si", "Si", "Si", "Si", "Si", "Ti", "Ti", "Ti", "Ti", "Ti", "Ti", "Ti", "Ti", "Ti", "Ti", "Ti", "Ti", "Ti", "C", "C", "C", "C", "C", "C", "C", "C", "C", "C", "C", "C", "C", "Ti", "Ti", "Ti", "Ti", "Ti", "Ti", "Ti", "Ti", "Ti", "Ti", "Ti", "Ti", "Ti", "C", "C", "C", "C", "C", "C", "C", "C", "C", "C", "C", "C", "C", "Ti", "Ti", "Ti", "Ti", "Ti", "Ti", "Ti", "Ti", "Ti", "Ti", "Ti", "Ti", "Ti", "Si", "Si", "Si", "Si", "Si", "Si", "Si", "Si", "Si", "Si", "Si", "Si", "Si", "Al", "Al", "Al", "Al", "Al", "Al", "Al", "Al", "Al", "Al", "Al", "Al", "Sc", "Sc", "Sc", "Sc", "Al", "Al", "Al", "Al", "Al", "Al", "Al", "Al", "Al", "Al", "Al", "Al", "Sc", "Sc", "Sc", "Sc", "Al", "Al", "Al", "Al", "Al", "Al", "Al", "Al", "Al", "Al", "Al", "Al", "Sc", "Sc", "Sc", "Sc", "Al", "Al", "Al", "Al", "Al", "Al", "Al", "Al", "Al", "Al", "Al", "Al", "Sc", "Sc", "Sc", "Sc"], "positions_angstrom": [[9.186, -8.837, 5.5], [6.124, -8.837, 5.5], [3.063, -8.837, 5.5], [7.655, -6.186, 5.5], [4.593, -6.186, 5.5], [12.247, -8.837, 5.5], [6.124, -3.534, 5.5], [3.063, -3.534, 5.5], [10.716, -6.186, 5.5], [7.655, -11.488, 5.5], [1.532, -0.883, 5.5], [9.186, -3.534, 5.5], [10.716, -11.488, 5.5], [10.716, -9.721, 6.531], [7.655, -9.721, 6.531], [4.593, -9.721, 6.531], [9.186, -7.069, 6.531], [6.124, -7.069, 6.531], [3.062, -7.069, 6.531], [7.655, -4.418, 6.531], [4.593, -4.418, 6.531], [1.532, -4.418, 6.531], [6.124, -1.767, 6.531], [3.062, -1.767, 6.531], [10.716, -4.418, 6.531], [12.247, -12.372, 6.531], [12.247, -10.605, 7.865], [9.185, -10.605, 7.865], [6.124, -10.605, 7.865], [10.716, -7.953, 7.865], [7.655, -7.953, 7.865], [4.593, -7.953, 7.865], [9.185, -5.302, 7.865], [6.124, -5.302, 7.865], [3.062, -5.302, 7.865], [7.655, -2.651, 7.865], [4.593, -2.651, 7.865], [1.532, -2.651, 7.865], [3.062, -10.605, 7.865], [9.185, -8.837, 9.128], [6.124, -8.837, 9.128], [3.062, -8.837, 9.128], [7.654, -6.186, 9.128], [4.593, -6.186, 9.128], [12.246, -8.837, 9.128], [6.124, -3.534, 9.128], [3.062, -3.534, 9.128], [10.716, -6.186, 9.128], [7.654, -11.488, 9.128], [1.531, -0.883, 9.128], [9.185, -3.534, 9.128], [10.716, -11.488, 9.128], [10.716, -9.721, 10.231], [7.654, -9.721, 10.231], [4.592, -9.721, 10.231], [9.185, -7.07, 10.231], [6.123, -7.07, 10.231], [3.062, -7.07, 10.231], [7.654, -4.418, 10.231], [4.592, -4.418, 10.231], [1.531, -4.418, 10.231], [6.123, -1.767, 10.231], [3.062, -1.767, 10.231], [10.716, -4.418, 10.231], [12.246, -12.372, 10.231], [12.246, -10.605, 12.272], [9.185, -10.605, 12.272], [6.123, -10.605, 12.272], [10.715, -7.954, 12.272], [7.654, -7.954, 12.272], [4.592, -7.954, 12.272], [9.185, -5.303, 12.272], [6.123, -5.303, 12.272], [3.062, -5.303, 12.272], [7.654, -2.651, 12.272], [4.592, -2.651, 12.272], [1.531, -2.651, 12.272], [0.0, 0.0, 12.272], [10.712, -9.729, 14.311], [7.658, -9.723, 14.306], [4.596, -9.721, 14.302], [9.184, -7.075, 14.304], [6.123, -7.071, 14.305], [3.057, -7.077, 14.305], [7.656, -4.42, 14.301], [4.59, -4.421, 14.3], [1.528, -4.428, 14.302], [6.124, -1.769, 14.307], [3.064, -1.768, 14.298], [10.717, -4.422, 14.299], [12.245, -12.374, 14.303], [9.183, -8.845, 15.425], [6.126, -8.836, 15.415], [3.06, -8.84, 15.416], [7.653, -6.189, 15.413], [4.588, -6.188, 15.41], [12.24, -8.848, 15.415], [6.125, -3.535, 15.408], [3.06, -3.54, 15.406], [10.714, -6.194, 15.411], [7.659, -11.49, 15.414], [1.534, -0.884, 15.404], [9.188, -3.538, 15.412], [10.714, -11.494, 15.422], [12.242, -10.621, 16.709], [9.186, -10.619, 16.709], [6.135, -10.596, 16.68], [10.709, -7.972, 16.694], [7.656, -7.958, 16.686], [4.59, -7.95, 16.689], [9.189, -5.304, 16.676], [6.119, -5.3, 16.677], [3.049, -5.311, 16.682], [7.656, -2.655, 16.694], [4.594, -2.655, 16.684], [1.531, -2.658, 16.672], [3.07, -10.605, 16.672], [10.704, -9.753, 18.003], [7.641, -9.725, 18.0], [4.619, -9.707, 17.986], [9.202, -7.071, 17.984], [6.108, -7.06, 17.978], [3.041, -7.078, 17.97], [7.661, -4.414, 17.959], [4.566, -4.413, 17.947], [1.51, -4.439, 17.981], [6.124, -1.794, 18.009], [3.084, -1.757, 17.926], [10.732, -4.435, 17.961], [12.263, -12.389, 17.967], [9.186, -8.858, 19.1], [6.142, -8.8, 19.091], [3.073, -8.861, 19.088], [7.642, -6.168, 19.037], [4.548, -6.151, 19.049], [12.22, -8.853, 19.094], [6.114, -3.587, 19.081], [3.03, -3.511, 19.04], [10.703, -6.198, 19.077], [7.653, -11.504, 19.094], [1.562, -0.88, 18.998], [9.227, -3.544, 19.06], [10.722, -11.562, 19.13], [12.385, -11.408, 21.217], [9.427, -10.586, 21.167], [6.929, -10.148, 21.217], [10.536, -8.084, 21.169], [7.926, -7.511, 21.149], [3.78, -7.347, 21.204], [9.413, -4.983, 21.183], [6.139, -5.426, 21.074], [2.577, -5.135, 21.117], [7.624, -3.112, 21.154], [4.434, -3.506, 21.187], [2.64, -1.712, 21.154], [14.085, -13.456, 21.112], [10.066, -9.322, 23.437], [15.415, -10.701, 23.461], [11.559, -14.646, 23.46], [16.933, -15.97, 23.47], [8.146, -11.294, 23.37], [13.497, -12.643, 23.446], [9.737, -16.59, 23.469], [15.078, -17.903, 23.389], [7.382, -8.675, 23.413], [12.746, -9.984, 23.369], [8.922, -13.932, 23.389], [14.264, -15.318, 23.309], [10.818, -11.963, 23.396], [16.151, -13.338, 23.442], [12.398, -17.29, 23.396], [17.776, -18.622, 23.368], [12.364, -11.534, 25.828], [6.998, -10.192, 25.838], [13.906, -16.84, 25.809], [8.54, -15.486, 25.797], [10.444, -13.512, 25.83], [15.796, -14.861, 25.825], [8.924, -8.213, 25.821], [14.281, -9.555, 25.8], [9.687, -10.857, 25.816], [15.037, -12.212, 25.851], [11.226, -16.182, 25.838], [16.59, -17.505, 25.82], [13.124, -14.193, 25.801], [7.764, -12.82, 25.812], [11.614, -8.88, 25.797], [6.233, -7.552, 25.8], [9.303, -12.417, 28.221], [14.661, -13.743, 28.221], [10.834, -17.72, 28.221], [16.192, -19.045, 28.221], [11.216, -10.428, 28.221], [16.574, -11.754, 28.221], [12.747, -15.731, 28.221], [18.105, -17.057, 28.221], [11.982, -13.08, 28.221], [17.34, -14.406, 28.221], [13.513, -18.383, 28.221], [18.87, -19.708, 28.221], [8.538, -9.766, 28.221], [13.895, -11.091, 28.221], [10.068, -15.068, 28.221], [15.426, -16.394, 28.221], [10.068, -9.324, 30.577], [15.426, -10.649, 30.577], [11.599, -14.626, 30.577], [16.957, -15.952, 30.577], [8.155, -11.312, 30.577], [13.513, -12.638, 30.577], [9.686, -16.615, 30.577], [15.043, -17.941, 30.577], [7.39, -8.661, 30.577], [12.747, -9.987, 30.577], [8.92, -13.964, 30.577], [14.278, -15.289, 30.577], [10.834, -11.975, 30.577], [16.192, -13.301, 30.577], [12.364, -17.278, 30.577], [17.722, -18.604, 30.577]]}, "notes_on_the_results": {"known_limit": "The work to part is the strained film's, while the metal's surface energy is the unstrained one. The contact angle, the cap on the work of adhesion and any interface energy therefore mix the two, and may be biased where the strain changes the film's area by over 5%, as it does in this cell. The size of that bias wasn't calculated. "}, "run_times": ["search of a film's placings with PET-MAD (220 atoms): 230 s on 16 vCPUs (Intel Xeon).", "r²SCAN+rVV10 relaxation of a slab (220 atoms): 275 s on 60 vCPUs (Intel Xeon).", "r²SCAN+rVV10 relaxation of a slab, 5 runs (64 to 156 atoms): 82 to 5,021 s each on 16 vCPUs (Intel Xeon)."]}